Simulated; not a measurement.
{"formula": "SrPb(OH)2Br2", "space_group": "Cm", "property": "electric field gradients and quadrupole couplings", "method": {"name": "r²SCAN", "program": "dft", "known_error": "In our tests on 74 crystals, 83 quadrupole couplings of various elements lay typically 10% from the measured ones, and within 25% four times in five, though small ones can be far off."}, "notes": ["The gradients are for atoms at rest. Vzz is the tensor's principal value of largest size. A coupling is the size of eQVzz/h, for the isotope's tabulated quadrupole moment Q (Stone, IAEA, INDC(NDS)-0833, 2021). A site's number counts its element's sites in the structure's order.", "Spin–orbit coupling is left out, which can move the gradients at and beside Pb. In our tests it moved some heavy elements' by next to nothing, and Bi's in Bi₂Se₃ by over half.", "We haven't compared a gradient at Pb with measurement, so the known error doesn't cover it.", "Our tests had no ²H. Where water or a CH₃, NH₃ or NH₄ group turns, a measured coupling is an average, and can be far smaller.", "The remaining notes are on the crystal's structure and ground state.", "The gap in r²SCAN is typically 20 to 30% too narrow, by our tests.", "With spin–orbit coupling a gap in r²SCAN is usually too narrow, so it needn't be nearer the real one than the gap without."], "caution": "Some of these results are doubtful; see the notes after them.", "structure": {"cell": {"a": 11.566, "b": 4.08, "c": 7.511, "beta": 118.02}, "sites": [["Sr", "2a", 0, 0, 0], ["Pb", "2a", 0.3495, 0, 0.4991], ["O", "2a", 0.3748, 0, 0.8259], ["O", "2a", 0.968, 0, 0.6447], ["H", "2a", 0.0389, 0, 0.6109], ["H", "2a", 0.2933, 0, 0.8321], ["Br", "2a", 0.5858, 0, 0.3902], ["Br", "2a", 0.7287, 0, 0.0396]], "relaxed_in": "r²SCAN", "starting_structure": "a calculated one from the Open Quantum Materials Database"}, "values": {"sites": {"Sr": {"Vzz_1e21_V_per_m2": 4.87, "asymmetry": 0.8, "isotope": "87Sr", "quadrupole_coupling_size_MHz": 35.9, "highest_NQR_line_MHz": 5.66}, "Pb": {"Vzz_1e21_V_per_m2": 20.6, "asymmetry": 0.95}, "O1": {"Vzz_1e21_V_per_m2": 12.0, "asymmetry": 0.47, "isotope": "17O", "quadrupole_coupling_size_MHz": 7.43, "highest_NQR_line_MHz": 2.14}, "O2": {"Vzz_1e21_V_per_m2": 11.0, "asymmetry": 0.48, "isotope": "17O", "quadrupole_coupling_size_MHz": 6.78, "highest_NQR_line_MHz": 1.95}, "H1": {"Vzz_1e21_V_per_m2": 4.36, "asymmetry": 0.02, "isotope": "2H", "quadrupole_coupling_size_MHz": 0.301, "highest_NQR_line_MHz": 0.228}, "H2": {"Vzz_1e21_V_per_m2": 4.36, "asymmetry": 0.03, "isotope": "2H", "quadrupole_coupling_size_MHz": 0.301, "highest_NQR_line_MHz": 0.228}, "Br1": {"Vzz_1e21_V_per_m2": 4.11, "asymmetry": 0.57, "Vzz_axis": "along a", "isotope": "79Br", "quadrupole_coupling_size_MHz": 30.7, "highest_NQR_line_MHz": 16.2}, "Br2": {"Vzz_1e21_V_per_m2": 4.39, "asymmetry": 0.67, "Vzz_axis": "at 62° to the line to its nearest atom, an H", "isotope": "79Br", "quadrupole_coupling_size_MHz": 32.8, "highest_NQR_line_MHz": 17.6}}}, "ground_state": {"method": "r²SCAN", "program": "dft", "energy_above_hull_meV_per_atom": 0, "magnetic_order": "none"}, "notes_on_the_results": {"notes": ["By Löwdin's projections, Br1's p orbital along the axis of Vzz holds 1.78 electrons, and the two across it 1.84 each on average; Br2's p orbital along the axis of Vzz holds 1.81 electrons, and the two across it 1.85 each on average. These counts move charge from anions to cations, so they compare only between sites with like neighbours, and to about 0.03 electron. In our tests an imbalance of under 0.2 electron followed the gradient poorly.", "Where the asymmetry is near 1, Vzz's sign and axis say little."]}, "run_times": {"this_property": ["r²SCAN single point with electric field gradients (8 atoms, 240 k-points): 15 s on 4 vCPUs (AMD EPYC).", "r²SCAN single point (8 atoms, 240 k-points): 25 s on 4 vCPUs (Intel Xeon).", "Together these used 2.7 vCPU-minutes."]}}